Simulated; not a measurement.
{"title": "Ga(CH₃)₃(g) → Ga(CH₃)₂* + CH₃*, at two top atoms that face each other across a trough (bare Ga and bare As) on GaAs(110)", "sort": "dissociative adsorption", "process": "epitaxy on GaAs from the vapour, or its doping, pretreatment or contamination", "equation": "Ga(CH₃)₃(g) → Ga(CH₃)₂* + CH₃*", "surface": "GaAs(110): unreconstructed, and the face of cleavage rather than the usual one of growth. It is clean. The site is two top atoms that face each other across a trough (Ga and As), which are bare. In the equation, * marks a group on the surface.", "molecules": ["trimethylgallium"], "series": [{"series": "dissociative adsorption, as the site changes (reaction: Ga(CH₃)₃(g) → Ga(CH₃)₂* + CH₃*; crystal: GaAs; face: (110); cover of the other sites: none)", "what_changes": "the site", "here": "at two top atoms that face each other across a trough (bare Ga and bare As)"}, {"series": "dissociative adsorption, as the reaction changes (crystal: GaAs; face: (110); cover of the other sites: none; at two top atoms that face each other across a trough (bare Ga and bare As))", "what_changes": "the reaction", "here": "Ga(CH₃)₃(g) → Ga(CH₃)₂* + CH₃*"}, {"series": "dissociative adsorption, as the crystal changes (reaction: Ga(CH₃)₃(g) → Ga(CH₃)₂* + CH₃*; face: (110); cover of the other sites: none; site: two top atoms that face each other across a trough)", "what_changes": "the crystal", "here": "GaAs, at two top atoms that face each other across a trough (bare Ga and bare As)"}], "method": {"slab": "The slab has 5 atomic layers, and was built at the bulk's r²SCAN+rVV10 lattice constants. Its lowest layer is held, as is the underside's ending of H. The top's reconstruction and cover were chosen, and weren't tested against others. For this record DFT relaxed all but the 24 held atoms of the slab's 72 (Ga₃₀As₃₀H₁₂), in a periodic cell of 11.98 by 11.30 Å at 90° (1.35 nm²) that is 27.5 Å high.", "dft": "Plane-wave PAW DFT in our DFT code, with a cutoff of 510 eV (around which the plane waves fade out), a 2×2 mesh of k-points shifted from Γ by 0.5 and 0.5 of a step, Gaussian smearing of 0.02 eV and a dipole correction. Each gas is one molecule in a box, at the same cutoff. Structures were converged on r²SCAN+rVV10's own forces, to 0.03 eV/Å unless a doubt says otherwise, by our optimiser, in which a learned potential only chooses the next point. Each energy is then a single point with a search for lower electronic states, magnetic ones included. The values in HSE06-D3(BJ), rev-vdW-DF2, RPBE and ωB97M-V are such single points on r²SCAN+rVV10's structures, and not those methods' own minima or saddles. RPBE has no dispersion term, so can put a state that dispersion binds, as it does a large adsorbed molecule, far too high.", "search": "Paths were searched with the potential PET-MAD (PET-MAD-S 1.6, learned from r²SCAN without spin), with D3(BJ) added. From 2 choices of reacting atoms it relaxed 101 poses with the bonds half made, tried to climb from 11 of them to saddles, and drove the bonds from 10 other starts, and found 10 paths, repeats included. The choices were of these sorts: Ga(CH₃)₂ goes to the Ga atom and CH₃ to the As atom; Ga(CH₃)₂ goes to the As atom and CH₃ to the Ga atom. One of the lowest paths was then tried in DFT. A lower path, or another reaction altogether, may exist. Any barrier between the gas and the path's start wasn't searched for in DFT.", "warnings": "The optimiser's points go through the program's interface for dynamics, which can warn of a trajectory's energy whenever the search jumps to an unrelated structure. A real change of electronic state at a given structure shows against its single point, and is then listed as a doubt."}, "known_errors": ["This sort of step missed our check against measurements. Against 3 measured activation energies of hydrides' and HCl's sticking on Si(001) and Ge(001), with zero-point terms added and the lowest of our mechanisms for each, r²SCAN+rVV10 was off by 0.33 eV on average (98% of their mean size), and too low in each. On the same structures the error was 0.26 eV (77%) in HSE06-D3(BJ), 0.21 eV (62%) in rev-vdW-DF2, 0.19 eV (57%) in RPBE. An apparent activation energy of sticking is only a rough measure of the saddle's energy from the gas.", "In 94 random steps of this kind, a second search with two to four times the tries found a path more than 0.1 eV lower, or one with no barrier, in 6, where barriers averaged 1.0 eV. Six slower ones hadn't ended, and neither search can find a mechanism that wasn't among its routes.", "On our structures, mostly of non-metals, VASP's single points repeated 133 of r²SCAN+rVV10's barriers to 0.008 eV on average (1% of their mean size), and 159 reaction energies to 0.012 eV (1%). A finer k-mesh moved such values by under 0.01 eV on average (under 1%), and by 0.17 eV at most.", "Energies are electronic ones, extrapolated to no smearing, with no zero-point, thermal or entropy terms and no spin–orbit coupling. They hold for this slab and coverage, and the slab's size wasn't varied for this case."], "doubts": ["Some of these results are doubtful; see the notes after them."], "reacting_bonds": {"site_and_mechanism": "Ga(CH₃)₂ goes to the As atom and CH₃ to the Ga atom", "bonds_to_form": ["Ga73–As8", "C74–Ga5"], "bonds_to_break": ["Ga73–C74"]}, "outcome": "No barrier was found along this path. DFT followed it downhill to the reacted state. It starts 0.29 eV below the reactants apart, with the gas's nearest atom 3.4 Å from one of the surface's.", "values": [{"quantity": "barrier from the path's start to its end", "definition": "No saddle was found, in r²SCAN+rVV10. The other methods didn't test that.", "eV": {"r²SCAN+rVV10": 0.0}}, {"quantity": "reaction energy", "definition": "The energy of the path's end less that of the reactants apart. It's negative where the step releases energy. The product is the minimum in which this path ends, and may not be the lowest.", "eV": {"r²SCAN+rVV10": -1.14, "HSE06-D3(BJ)": -1.29, "rev-vdW-DF2": -0.87, "RPBE": 0.1, "ωB97M-V": -1.1}, "agreement": "The slab's 4 methods with dispersion agree on the sign, and span 0.42 eV, or 37% of r²SCAN+rVV10's value. RPBE, without dispersion, has the opposite sign to r²SCAN+rVV10."}], "states": {"about": "All of these are r²SCAN+rVV10's, unless a key names another method. An atom's number is its place in the cell, and a bonded neighbour is any atom within about 1.3 times the sum of the covalent radii, which at a saddle can be a mere contact. Energies count from the surface before the step, with any arriving gas far away. Stiff vibrations are the harmonic ones above 1300 cm⁻¹, of the atoms around the reacting bonds alone. A slab's gap and edges are those of the whole thin slab at its k-points, surface states and underside included, so they aren't the material's own. Those points omit Γ, so they can overstate even the slab's gap, and serve only to compare states. Where a molecule has no bound empty level, its LUMO is a state of its box. The dipole is the whole cell's, and is positive where its positive end is on top.", "in_order": [{"state": "the surface before the step", "is": "a minimum", "bonded_neighbours_Å": {"Ga5": "As17 2.41, As2 2.42, As3 2.42", "As8": "Ga11 2.42, Ga10 2.42, Ga20 2.47"}, "bader_charges_e": {"Ga5": 0.68, "As8": -0.63}, "gap_eV": {"r²SCAN+rVV10": 1.73, "HSE06-D3(BJ)": 2.11}, "band_edges_from_the_vacuum_eV": {"r²SCAN+rVV10": {"highest_filled": -5.48, "lowest_empty": -3.75}, "HSE06-D3(BJ)": {"highest_filled": -5.66, "lowest_empty": -3.54}}, "dipole_e_Å": -0.12}, {"state": "the arriving gas", "is": "a molecule of GaC₃H₉", "lengths_Å": {"Ga73–C74": 1.96}, "stiff_vibrations_per_cm": [1447, 1454, 3019, 3089, 3118], "bonded_neighbours_Å": {"Ga73": "C78 1.96, C74 1.96, C82 1.96", "C74": "H76 1.09, H77 1.09, H75 1.09, Ga73 1.96"}, "bader_charges_e": {"Ga73": 1.31, "C74": -0.41}, "homo_lumo_gap_eV": {"r²SCAN+rVV10": 5.45, "HSE06-D3(BJ)": 6.18}}, {"state": "the path's start", "is": "no minimum, but the point from which DFT's free relaxation began, as the potential's search placed it", "energy_eV": -0.29, "lengths_Å": {"Ga73–As8": 4.21, "C74–Ga5": 4.05, "Ga73–C74": 1.97}}, {"state": "the path's end", "is": "a minimum", "energy_eV": -1.14, "lengths_Å": {"Ga73–As8": 2.49, "C74–Ga5": 2.02, "Ga73–C74": 2.59}, "stiff_vibrations_per_cm": [1386, 1451, 2941, 3095, 3153], "bonded_neighbours_Å": {"Ga5": "C74 2.02, As3 2.46, As2 2.48, As17 2.49", "As8": "Ga11 2.44, Ga10 2.44, Ga73 2.49, Ga20 2.52", "Ga73": "C78 1.95, C82 1.96, As8 2.49", "C74": "H76 1.09, H77 1.09, H75 1.10, Ga5 2.02"}, "bader_charges_e": {"Ga5": 0.89, "As8": -0.82, "Ga73": 1.21, "C74": -0.42, "sum over the atoms from the gas": 0.0}, "gap_eV": {"r²SCAN+rVV10": 1.72, "HSE06-D3(BJ)": 2.12}, "dipole_e_Å": 0.22}]}, "structures": {"about": "Positions in Å of the reacting groups and the atoms that hold them, with the vacuum along +z. The slab is periodic in its plane, so two bonded atoms may be printed a cell apart. The minima and saddles are r²SCAN+rVV10's.", "the path's start": "As2 3.99 1.15 15.50; As3 7.99 1.15 15.51; Ga5 5.99 2.35 14.87; As8 4.00 6.81 15.51; Ga10 2.00 7.99 14.84; Ga11 6.00 8.00 14.84; As17 5.99 4.17 13.27; Ga20 4.00 5.59 13.35; Ga73 4.34 5.47 19.49; C74 5.38 4.17 18.44; H75 4.75 3.66 17.70; H76 6.23 4.64 17.94; H77 5.77 3.40 19.12; C78 5.24 6.99 20.35; H79 4.60 7.87 20.40; H80 5.47 6.71 21.38; H81 6.18 7.26 19.87; C82 2.44 5.17 19.84; H83 2.34 4.65 20.80; H84 1.88 6.11 19.92; H85 1.96 4.54 19.08", "the path's end": "As2 4.01 1.08 15.49; As3 7.98 1.14 15.52; Ga5 5.99 2.56 15.28; As8 4.00 7.01 15.26; Ga10 1.87 8.08 14.78; Ga11 6.12 8.11 14.80; As17 6.01 4.08 13.30; Ga20 4.03 5.50 13.25; Ga73 4.00 5.80 17.44; C74 5.64 3.91 16.75; H75 4.70 4.26 16.28; H76 6.40 4.69 16.79; H77 5.46 3.44 17.71; C78 5.16 6.68 18.73; H79 4.70 7.62 19.06; H80 5.33 6.05 19.60; H81 6.13 6.92 18.28; C82 2.39 4.72 17.70; H83 2.62 3.81 18.26; H84 1.63 5.28 18.25; H85 1.95 4.44 16.74"}, "notes_on_the_results": {"doubts": ["Off the path, the search met a minimum at -1.14 eV in r²SCAN+rVV10, in which bonds have already changed (As2–Ga73 and Ga10–C82 formed, and Ga73–C82 parted). So there may be an easier way, and no value counts from it."]}, "run_times": ["relaxations with the learned potential PET-MAD and D3(BJ) (72 atoms): 32 s on 8 vCPUs (AMD EPYC).", "search for the step's paths with the learned potential PET-MAD and D3(BJ) (85 atoms): 1,334 s on 16 vCPUs (AMD EPYC).", "r²SCAN+rVV10 relaxation in our DFT code, with the learned potential PET-MAD choosing the steps, 4 runs (72 to 85 atoms): 72 to 2,276 s each on 16 vCPUs (AMD EPYC, Intel Xeon).", "r²SCAN+rVV10 single point in our DFT code, with a search for lower electronic states, 6 runs (72 to 85 atoms): 143 to 338 s each on 16 vCPUs (AMD EPYC, Intel Xeon).", "r²SCAN+rVV10 relaxation of a molecule in our DFT code, with the learned potential PET-MAD choosing the steps (13 atoms): 19 s on 8 vCPUs (AMD EPYC).", "r²SCAN+rVV10 single point of a molecule in our DFT code, with a search for lower electronic states (13 atoms): 30 s on 8 vCPUs (AMD EPYC).", "r²SCAN+rVV10 search for saddles and their ends in our DFT code, with the learned potential PET-MAD choosing the steps (85 atoms): 1,116 s on 16 vCPUs (AMD EPYC).", "rev-vdW-DF2 single point of a molecule in our DFT code, with a search for lower electronic states (13 atoms): 15 s on 8 vCPUs (AMD EPYC).", "RPBE single point of a molecule in our DFT code, with a search for lower electronic states (13 atoms): 14 s on 8 vCPUs (AMD EPYC).", "HSE06-D3(BJ) single point of a molecule in our DFT code, with a search for lower electronic states (13 atoms): 25 s on 8 vCPUs (AMD EPYC).", "ωB97M-V single point of a molecule in our DFT code, with a search for lower electronic states (13 atoms): 55 s on 8 vCPUs (AMD EPYC).", "rev-vdW-DF2 single point in our DFT code, with a search for lower electronic states (72 atoms): 117 s on 16 vCPUs (AMD EPYC).", "RPBE single point in our DFT code, with a search for lower electronic states (72 atoms): 109 s on 16 vCPUs (AMD EPYC).", "HSE06-D3(BJ) single point in our DFT code, with a search for lower electronic states (72 atoms): 21 s on one H200.", "ωB97M-V single point in our DFT code, with a search for lower electronic states (72 atoms): 57 s on one H200.", "rev-vdW-DF2 single points on 2 structures in our DFT code, with a search for lower electronic states (85 atoms): 377 s on 16 vCPUs (Intel Xeon).", "RPBE single points on 2 structures in our DFT code, with a search for lower electronic states (85 atoms): 195 s on 16 vCPUs (AMD EPYC).", "HSE06-D3(BJ) single points on 2 structures in our DFT code, with a search for lower electronic states (85 atoms): 48 s on one H100.", "ωB97M-V single points on 2 structures in our DFT code, with a search for lower electronic states (85 atoms): 131 s on one H100.", "r²SCAN+rVV10 force constants by finite differences in our DFT code, 3 runs (72 to 85 atoms): 1,142 to 2,065 s each on 16 vCPUs (AMD EPYC).", "r²SCAN+rVV10 force constants by finite differences in our DFT code (13 atoms): 222 s on 8 vCPUs (AMD EPYC)."]}